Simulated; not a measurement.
{"step": "Mo(acac)* + H* → Mo* + Hacac*", "abbreviations": {"Hacac": "acetylacetone (enol), C5H8O2", "acac": "acetylacetonate, C5H7O2"}, "face": "Mo(110)", "about": "Part of a network of reactions for the thermal atomic layer deposition of Mo on itself. The slab was cut from the crystal at rev-vdW-DF2's lattice (a = 3.149 Å), and is 6.7 Å thick, with its lowest 50% of atoms held. In rev-vdW-DF2's tests of this slab with Cl, CO and an adatom, a finer k-mesh than the energies' moved an energy of adsorption by up to 0.03 eV (1.5%), a wider cell (where the site was the same) by 0.02 eV (0.8%), and more held layers by 0.02 eV (0.9%), where the percentages are of those energies' mean size. ", "method": "Plane-wave PAW DFT in our DFT code. rev-vdW-DF2 made the structures and vibrations, from starts that learned potentials proposed, and r²SCAN+rVV10, optB88-vdW and RPBE are single points on those structures. optB88-vdW is close kin to rev-vdW-DF2, so their agreement shows little, and RPBE has no dispersion, so it binds large fragments too weakly. A star marks what is adsorbed. Each fragment is alone in its cell on a clean face, where a film that grows is crowded and rough. Energies are electronic, with no zero-point energy unless they say so. The slab is Mo64, with its lowest 32 atoms held, in a cell of 1.12 nm² by 25 Å, with a dipole correction. Its k-mesh is 2×2 shifted for structures and 3×3 for energies, which are extrapolated from a Gaussian smearing of 0.2 eV. Each energy had a search for lower electronic states. rev-vdW-DF2's also tested for a magnet, and the other methods have spin only where it found one. Wavenumbers are with the slab held still, so by the reduced mass the stretch of a bond to one of its atoms is too low, by up to about half where that atom is much the lighter. Reactants and products are each at their lowest found, and apart, from runs that aren't among those timed here. Atoms count as bonded within 1.22 times the sum of their covalent radii plus 0.1 Å, and hollows of different stacking aren't told apart.", "search": "The learned potential PET-MAD began 64 scans, and refined the lowest. Another learned potential climbed from 32 copies of the lowest tops. A second search began from a low pose of Mo(acac)* that DFT had relaxed. DFT tried 3 of the lowest paths, and a lower one may exist. Moves between sites and conformers are taken to be faster than the step. One calculator jumped between all these structures, which is the likely cause of any warning on its trajectory's energy.", "known_errors": ["Against 15 barriers of small molecules on Ru, Rh, Ir and NiAl, derived from measurements (three are those of functionals that match molecular beams, one of them RPBE), the mean absolute error was 0.41 eV (46% of the mean size) in rev-vdW-DF2, 0.50 (55%) in r²SCAN+rVV10, 0.35 (39%) in optB88-vdW and 0.16 (18%) in RPBE. On average rev-vdW-DF2 put the 7 from the gas 0.56 eV (77%) too low, the 5 splittings on the surface 0.29 eV (31%) too low and the 3 recombinations 0.28 eV (22%) too high. In rev-vdW-DF2, 29 differences between them of over 0.2 eV (0.87 on average) were 58% off, and 86% had the right sign. So rev-vdW-DF2 missed our pass mark (0.2 eV and 25%, with differences under 50% off and 85% right in sign). RPBE met it. Trends between faces are barely tested. No measured case had a halogen, a precursor or a large ligand, or was on Mo or a silicide.", "In all 26 whole reactions that were checked against tabulated enthalpies (of metal halides, carbonyls and RuO₄), all four methods put the way from the gaseous precursor to the film too far uphill, by a mean 1.6 to 1.9 eV a molecule (47% to 57% of the mean size). Their spread doesn't show this error, and how it's shared among the steps is unknown.", "A random 162 steps were searched again on PET-MAD alone, about three times as hard and from another seed. In rev-vdW-DF2 its top was over 0.1 eV lower (about 14% of a typical barrier) in 24, and that much higher in 11. Only 10 of the lower ones were converged saddles that lead to the products, and those were at most 0.5 eV lower.", "As a test of the program alone, VASP made r²SCAN+rVV10 single points on the same structures for 1099 steps of smaller fragments without spin. Its barriers differed from our DFT code's by a mean 0.004 eV (0.6% of their mean size), and by at most 0.03."], "outcome": "On the lowest proposed path DFT couldn't converge this step's saddle, so the barrier is only an estimate, which may be too high or too low. The top is no stationary point: DFT relaxed it with its reacting coordinates held where PET-MAD's path was highest, and with springs on any other bond within the adsorbate that was about to part. ", "reaction_energy_eV": {"rev-vdW-DF2": 1.07, "r²SCAN+rVV10": 1.11, "optB88-vdW": 1.15, "RPBE": 1.2, "range": "0.13 eV, 11% of their mean size (0.08 eV without RPBE)", "signs": "agree"}, "in_rev-vdW-DF2": {"apart": {"Mo(acac)*": "Mo to 4 Mo; C to 1 Mo (×2); O to 2 Mo; C to 2 Mo", "H*": "H to 3 Mo", "Mo*": "Mo to 4 Mo", "Hacac*": "H to 1 Mo (×2); C to 2 Mo (×2); O to 1 Mo (×2); C to 1 Mo (×2)"}, "at_the_top": {"bonds_to_the_slab_Å": {"Mo1–Mo(s)": [2.38, 2.41, 2.7, 2.96], "C6–Mo(s)": [2.21], "O7–Mo(s)": [2.21, 2.32], "C8–Mo(s)": [2.46, 2.64], "C10–Mo(s)": [2.26], "O15–Mo(s)": [2.1, 2.19]}, "own_bonds_Å": {"C2–C6": 1.51, "C6–O7": 1.49, "C6–C8": 1.46, "C8–C10": 1.46, "C10–C11": 1.51, "C10–O15": 1.42}, "bader_charge_e": -1.48, "bader_charges_e": {"Mo1": -0.16, "C2": 0.03, "C6": 0.13, "O7": -1.09, "C8": -0.21, "C10": 0.27, "C11": 0.03, "O15": -1.08}, "work_function_eV": {"clean": 4.84, "with_it": 3.75}, "d_band_centre_of_the_bonded_atoms_when_clean_eV": -0.21, "largest_move_of_a_slab_atom_Å": 0.18}}, "notes": ["Another path has a saddle in rev-vdW-DF2, at +0.84 eV from this top."], "run_times": ["a search for a fragment's poses with the learned potential PET-MAD (79 atoms): 266 s on 16 vCPUs (AMD EPYC).", "a search for a step's saddles with the learned potential PET-MAD, 2 runs (80 atoms): 2,509 to 3,495 s each on 16 vCPUs (AMD EPYC).", "rev-vdW-DF2 search for a saddle and its ends in our DFT code, with the learned potential PET-MAD choosing the steps, 3 runs (80 atoms): 426 to 5,493 s each on 16 vCPUs (AMD EPYC).", "rev-vdW-DF2 relaxation of a slab in our DFT code (64 atoms): 29 s on 16 vCPUs (AMD EPYC).", "rev-vdW-DF2 single point on a slab in our DFT code, with a search for lower electronic states, 3 runs (64 to 80 atoms): 20 to 382 s each on 16 vCPUs (AMD EPYC).", "r²SCAN+rVV10 single point on a slab in our DFT code, with a search for lower electronic states, 2 runs (64 to 80 atoms): 166 to 322 s each on 16 vCPUs (AMD EPYC, Intel Xeon).", "optB88-vdW single point on a slab in our DFT code, with a search for lower electronic states, 2 runs (64 to 80 atoms): 41 to 134 s each on 16 vCPUs (AMD EPYC, Intel Xeon).", "RPBE single point on a slab in our DFT code, with a search for lower electronic states, 2 runs (64 to 80 atoms): 41 to 45 s each on 16 vCPUs (AMD EPYC).", "searches for saddles and their ends with a learned potential, and not DFT (80 atoms): 19 s on one shared H100.", "rev-vdW-DF2 force constants of an adsorbate by finite differences in our DFT code, 3 runs (80 atoms): 949 to 1,370 s each on 16 vCPUs (Intel Xeon)."]}